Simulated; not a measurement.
{"formula": "RuSbAs", "space_group": "Pmn2_1", "property": "phonon spectrum", "method": {"name": "harmonic phonons by finite displacements in r²SCAN", "program": "The DFT code for the forces and phonopy 4.13 for the interpolation, with our own scripts for the force constants and sums", "known_error": "In our tests of r²SCAN on insulators without moments, the highest optical frequency at Γ, without any longitudinal shift, was typically 1.3% from the measured one (91 crystals) and the entropy at 298 K 1.2% (62), with nine in ten within about 6 and 4%, but one soft polar mode was 30% too low."}, "notes": ["The force constants are from frozen waves at 9 distinct wavevectors, on a superlattice that is at least 12 Å across.", "The LO–TO splitting is from Born charges and ε∞ found by perturbation theory with r²SCAN.", "The optical frequencies at Γ are without the shift of the longitudinal modes.", "The sums over the modes are given whether or not the crystal survives to each temperature, and leave out anharmonicity and thermal expansion.", "An instability between the calculated wavevectors could be missed, as could a weak one to a uniform strain.", "The Debye temperature is that of a Debye spectrum with the same mean frequency, and can lie far from the usual one, which rests on the sound waves.", "The dispersion's lines are in the reciprocal axes of the conventional cell, and run from Γ up to the wave that doubles the primitive cell. A point with * is interpolated, which is least sure for the lowest branches, and can make a real mode imaginary. At ζ = 0 the longitudinal modes have their shift for that direction.", "Wavevectors q are in the reciprocal axes of the conventional cell.", "The values leave out spin–orbit coupling."], "caution": "The crystal's structure or ground state is in some doubt; see the notes after the results.", "values": {"has_imaginary_modes": false, "highest_frequency_cm-1": 299, "optical_frequencies_at_gamma_cm-1": [99, 126, 127, 139, 147, 180, 195, 197, 202, 208, 217, 226, 240, 268, 273], "highest_longitudinal_frequency_at_gamma_cm-1": 298, "frequencies_at_zone_boundary_cm-1": {"q = (0, 0, 1/2)": [68, 68, 89, 89, 129, 129, 141, 141, 164, 164, 190, 190, 225, 225, 246, 246, 276, 276], "q = (1/2, 1/2, 0)": [82, 82, 125, 125, 163, 163, 202, 202, 213, 213, 219, 219, 223, 223, 232, 232, 257, 257], "q = (0, 1/2, 0)": [85, 95, 97, 102, 108, 138, 143, 143, 156, 162, 178, 196, 228, 230, 242, 243, 276, 299], "q = (0, 1/2, 1/2)": [91, 91, 106, 106, 122, 122, 126, 126, 183, 183, 188, 188, 218, 218, 251, 251, 278, 278], "q = (1/2, 0, 0)": [96, 96, 161, 161, 162, 162, 187, 187, 202, 202, 218, 218, 219, 219, 236, 236, 263, 263], "q = (1/2, 1/2, 1/2)": [107, 107, 127, 127, 156, 156, 180, 180, 215, 215, 222, 222, 230, 230, 238, 238, 259, 259], "q = (1/2, 0, 1/2)": [111, 111, 146, 146, 168, 168, 191, 191, 202, 202, 216, 216, 227, 227, 238, 238, 262, 262]}, "dispersion_cm-1": {"(ζ, 0, 0)": {"ζ = 0": [0, 0, 0, 99, 127, 131, 139, 147, 180, 195, 202, 208, 217, 226, 240, 268, 268, 273], "ζ = 1/8*": [38, 47, 69, 118, 133, 144, 144, 153, 189, 198, 205, 206, 216, 224, 239, 262, 269, 271], "ζ = 1/4*": [66, 85, 124, 142, 146, 148, 166, 175, 197, 202, 206, 212, 215, 225, 234, 251, 262, 271], "ζ = 3/8*": [84, 101, 148, 154, 160, 162, 176, 191, 197, 203, 212, 216, 218, 226, 231, 242, 260, 267], "ζ = 1/2": [96, 96, 161, 161, 162, 162, 187, 187, 202, 202, 218, 218, 219, 219, 236, 236, 263, 263]}, "(0, ζ, 0)": {"ζ = 0": [0, 0, 0, 99, 126, 127, 139, 152, 180, 195, 197, 203, 208, 217, 233, 251, 268, 298], "ζ = 1/8*": [26, 29, 41, 99, 124, 128, 140, 148, 180, 190, 197, 198, 215, 219, 234, 249, 270, 298], "ζ = 1/4*": [50, 56, 80, 100, 120, 129, 139, 141, 178, 179, 190, 197, 222, 224, 237, 246, 273, 299], "ζ = 3/8*": [72, 80, 99, 109, 113, 126, 137, 142, 167, 174, 178, 197, 226, 228, 240, 244, 275, 299], "ζ = 1/2": [85, 95, 97, 102, 108, 138, 143, 143, 156, 162, 178, 196, 228, 230, 242, 243, 276, 299]}, "(0, 0, ζ)": {"ζ = 0": [0, 0, 0, 99, 126, 132, 139, 147, 180, 197, 201, 202, 208, 221, 226, 240, 273, 286], "ζ = 1/8*": [17, 26, 39, 97, 126, 129, 138, 147, 181, 193, 197, 199, 212, 226, 227, 241, 274, 285], "ζ = 1/4*": [35, 50, 76, 91, 122, 127, 134, 148, 182, 184, 188, 195, 216, 228, 236, 243, 274, 282], "ζ = 3/8*": [52, 72, 81, 99, 120, 128, 131, 149, 171, 173, 187, 193, 221, 227, 243, 246, 274, 279], "ζ = 1/2": [68, 68, 89, 89, 129, 129, 141, 141, 164, 164, 190, 190, 225, 225, 246, 246, 276, 276]}}, "density_of_states": {"bin_width_cm-1": 20, "percent_of_modes": [0, 0, 1, 2, 7, 6, 10, 11, 7, 10, 14, 15, 8, 7, 1]}, "mean_frequency_cm-1": 184, "mean_frequency_by_element_cm-1": {"Ru": 196, "Sb": 156, "As": 199}, "debye_temperature_of_the_mean_frequency_K": 353, "widest_gap_cm-1": 0, "zero_point_energy_meV_per_atom": 34.2, "vibrational_free_energy_meV_per_atom": {"50 K": 34, "100 K": 31, "200 K": 15, "298 K": -11, "600 K": -135, "1000 K": -358}, "vibrational_entropy_J_per_K_mol_atoms": {"50 K": 1.9, "100 K": 8.6, "200 K": 21.3, "298 K": 30.3, "600 K": 47.1, "1000 K": 59.7}, "isochoric_heat_capacity_J_per_K_mol_atoms": {"50 K": 5.1, "100 K": 14.4, "200 K": 21.4, "298 K": 23.2, "600 K": 24.5, "1000 K": 24.8}, "isochoric_specific_heat_at_298_K_J_per_g_K": 0.234, "mean_on_site_force_constant_N_per_m": {"Ru": 246, "Sb": 193, "As": 189}, "rms_displacement_along_one_axis_at_298_K_Å": {"Ru": 0.055, "Sb": 0.062, "As": 0.063}, "rms_displacement_along_one_axis_at_0_K_Å": {"Ru": 0.031, "Sb": 0.032, "As": 0.036}, "rms_displacement_by_axis_at_298_K_Å": {"Ru": {"a": 0.055, "b": 0.055, "c": 0.054}, "Sb": {"a": 0.064, "b": 0.06, "c": 0.062}, "As": {"a": 0.066, "b": 0.06, "c": 0.062}}}, "structure": {"cell": {"a": 3.117, "b": 5.703, "c": 6.463}, "sites": [["Ru", "2a", 0, 0.2298, 0], ["Sb", "2a", 0, 0.4205, 0.369], ["As", "2a", 0, 0.066, 0.6432]], "relaxed_in": "r²SCAN", "starting_structure": "a calculated one from the Open Quantum Materials Database"}, "ground_state": {"method": "r²SCAN", "program": "dft", "energy_above_hull_meV_per_atom": 23, "magnetic_order": "none"}, "notes_on_the_results": {"notes": ["The zone's boundary is listed only where a wave doubles the cell. The softest mode there has 58% of its kinetic energy on Sb, 23% on Ru and 19% on As, and moves the atoms mostly along a. Sb moves furthest.", "The spectrum has no gap wider than 6 cm⁻¹.", "The remaining notes are on the crystal's structure and ground state.", "In r²SCAN, a gap as narrow as this crystal's is often half the real one, or less."]}, "run_times": {"this_property": ["r²SCAN single point (6 atoms, 512 k-points): 46 s on 4 vCPUs (Intel Xeon).", "r²SCAN single point, 71 runs: from 9 s (6 atoms, 512 k-points) to 2.1 min (24 atoms, 128 k-points) on 16 vCPUs, summing to 53 min.", "r²SCAN DFPT permittivity and Born charges with their ground state (6 atoms, 200 k-points, further k-points of its own for the field's response): 29 s on 16 vCPUs (Intel Xeon).", "phonopy, phonon spectrum and thermal properties from given force constants (6 atoms): 2 s on 4 vCPUs (AMD EPYC).", "phonopy, phonon density of states from given force constants (6 atoms): 2 s on 4 vCPUs (AMD EPYC).", "phonopy, phonon dispersion from given force constants (6 atoms): 2 s on 4 vCPUs (AMD EPYC).", "Together these used 14 vCPU-hours."]}}